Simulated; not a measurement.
{"formula": "Cs3Ag2I7", "space_group": "I4/mmm", "property": "band gap", "method": {"name": "HSE06, without phonons or spin–orbit coupling, but for the values that name the coupling", "program": "dft", "known_error": "In our tests HSE06 closed several narrow gaps, of up to 0.3 eV, and an optical one of 0.75 eV. A zero can also be false where the real crystal has a lower symmetry."}, "notes": ["The calculation keeps the crystal's symmetry, so it could miss a gap that needs orbitals or charges to order, or atoms to pair."], "caution": "The crystal's structure or ground state is in some doubt; see the notes after the results.", "structure": {"cell": {"a": 5.772, "c": 29.963}, "sites": [["Cs", "2a", 0, 0, 0], ["Cs", "4e", 0, 0, 0.1794], ["Ag", "4e", 0, 0, 0.4028], ["I", "2b", 0, 0, 0.5], ["I", "4e", 0, 0, 0.3062], ["I", "8g", 0, 0.5, 0.0913]], "relaxed_in": "r²SCAN+rVV10", "starting_structure": "a calculated one from the Alexandria database"}, "values": {"band_gap_eV": 0.0, "band_gap_with_spin_orbit_eV": 0.0}, "ground_state": {"method": "r²SCAN+rVV10", "program": "dft", "energy_above_hull_meV_per_atom": 8, "band_gap_eV": 0.0, "band_gap_with_spin_orbit_eV": 0.0, "magnetic_order": "none"}, "notes_on_the_results": {"notes": ["When HSE06 is made self-consistent with spin–orbit coupling, there is still no gap.", "The remaining notes are on the crystal's structure and ground state.", "By the formula's charges, there are holes on its Ag or its anions, which r²SCAN+rVV10 may spread too far. So the real crystal may have moments or a gap, as most other salts with such holes do in our calculations."]}, "run_times": {"this_property": ["HSE06 single point with band energies (12 atoms, 49 k-points, bands at 5 k-points): 22 s on 16 vCPUs (AMD EPYC).", "HSE06 single point (12 atoms, 49 k-points): 18 s on 16 vCPUs (AMD EPYC).", "r²SCAN+SOC single point with band energies (12 atoms, 64 k-points, with a search for the band edges over many further k-points): 47 s on 16 vCPUs (Intel Xeon).", "HSE06+SOC single point with band energies (12 atoms, 49 k-points, bands at 4 k-points): 14 min on 8 vCPUs (Intel Xeon).", "r²SCAN single point, 2 runs (12 atoms): 8 s (25 k-points) and 31 s (243 k-points) on 4 vCPUs (Intel Xeon).", "r²SCAN single point with band energies (12 atoms, 100 k-points, bands at 60 k-points): 11 s on 16 vCPUs (AMD EPYC).", "Together these used 2.3 vCPU-hours."]}}